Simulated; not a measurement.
{"formula": "Y10Ge3Sb3", "space_group": "P-62m", "property": "magnetic ground state among collinear orders", "method": {"name": "r²SCAN", "program": "dft", "known_error": "On metals with no moment on V to Ni or in an f shell in our tests, it told rightly whether a magnet has a net moment or is an antiferromagnet in 4 of 7, gave moments to 7 of 18 that have no magnetic order, and made weak magnets' moments several times too large. Its competing phases and elements may have used any of our builds. Put on one zero, their energies agreed within 0.13 meV per atom in nine of ten, but about one magnetic run in fifty ended in another state."}, "notes": ["The values leave out spin–orbit coupling."], "structure": {"cell": {"a": 8.741, "c": 6.398}, "sites": [["Y", "3f", 0.2449, 0, 0], ["Y", "3g", 0.7561, 0, 0.5], ["Y", "4h", "1/3", "2/3", 0.243], ["Ge", "3f", 0.6124, 0, 0], ["Sb", "3g", 0.3929, 0, 0.5]], "relaxed_in": "r²SCAN", "starting_structure": "a calculated one from the Alexandria database"}, "values": {"magnetic_order": "none", "kind_of_order_is_decided_in_this_method": true, "net_moment_μB_per_formula_unit": 0.0}, "ground_state": {"method": "r²SCAN", "program": "dft", "energy_above_hull_meV_per_atom": 28}, "notes_on_the_results": {"notes": ["No lower state came from starting with parallel or opposed spins. The first, coarse run had moments, which died in the relaxation."]}}